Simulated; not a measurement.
{"formula": "AgTiWO6", "space_group": "C2/c", "property": "orbital make-up of the electronic states", "method": {"name": "r²SCAN, with Löwdin's projections of the states", "program": "our DFT code", "known_error": "In our tests on 61 crystals, our DFT code and VASP agreed within 0.05 eV on a centre and 1 point on a share nine times in ten, but another choice of orbitals often changes a share by 10 to 60% of itself, and typically moves a centre by 0.1 eV, or by 0.3 for an early metal's d and 0.7 for a metal's p."}, "notes": ["Our DFT code projects the states on free atoms' orbitals, made orthogonal by Löwdin's method, and our own script averages over energy, so counts and shares are approximate.", "A shell's centre is the mean energy of the middle 80% of its filled states, over all its element's atoms, and its marks are the means around their 10% and 90% points. Its count includes its share of the bonds, so a formally empty shell has one too.", "What a shell has below the lowest energy that is counted, as in the 2s bands of N, O and F, is left out, so its count can be short.", "Energies are from the valence-band top, and states are counted down to −12 eV. A shell may have gaps between its marks, so its centre is a mean and needn't be a level. Weight in a distant band can pull a mark far out, and the centre too.", "The shares of the highest filled and the lowest empty state are means over any states that are degenerate with them. Those within 0.3 eV can differ, since a flatter band nearby can outweigh that state.", "The rest of the states lies in shells that aren't named, such as most elements' outer s, or in no orbital, as between the atoms. Most metals' empty p shells aren't projected on, so their neighbours' counts and shares take in part of that weight.", "These states are calculated without spin–orbit coupling, which would split W 5d.", "The remaining notes are on the crystal's structure and ground state.", "r²SCAN can choose the wrong magnetic order, or give one to a crystal that really has none."], "caution": "The crystal's structure or ground state is in some doubt; see the notes after the results.", "structure": {"cell": {"a": 5.068, "b": 9.026, "c": 9.503, "beta": 92.33}, "sites": [["Ag", "4a", 0, 0, 0], ["Ti", "4e", 0, 0.3596, 0.25], ["W", "4e", 0, 0.692, 0.25], ["O", "8f", 0.148, 0.4688, 0.8581], ["O", "8f", 0.1847, 0.1581, 0.8645], ["O", "8f", 0.1995, 0.2189, 0.358]], "relaxed_in": "r²SCAN", "starting_structure": "a calculated one from the Alexandria database"}, "values": {"filled_shells": {"Ag 4d": {"electrons_per_atom": 9.4, "centre_eV": -2.73, "lower_mark_eV": -5.0, "upper_mark_eV": -0.9}, "Ti 3d": {"electrons_per_atom": 1.9, "centre_eV": -3.79, "lower_mark_eV": -5.7, "upper_mark_eV": -1.6}, "W 5d": {"electrons_per_atom": 3.0, "centre_eV": -4.94, "lower_mark_eV": -6.0, "upper_mark_eV": -2.4}, "O 2p": {"electrons_per_atom": 4.8, "centre_eV": -3.14, "lower_mark_eV": -5.6, "upper_mark_eV": -1.1}}, "shares_within_0.3_eV_of_the_valence_band_top_percent": {"O 2p": 57, "Ag 4d": 33, "Ti 3d": 3, "W 5d": 2, "the rest": 5}, "shares_within_0.3_eV_of_the_conduction_band_bottom_percent": {"O 2p": 44, "Ag 4d": 43, "Ti 3d": 4, "W 5d": 4, "the rest": 5}, "shares_of_the_highest_filled_state_percent": {"O 2p": 64, "Ag 4d": 28, "W 5d": 3, "Ti 3d": 2, "the rest": 3}, "shares_of_the_lowest_empty_state_percent": {"Ag 4d": 50, "O 2p": 36, "Ti 3d": 5, "W 5d": 3, "the rest": 7}}, "ground_state": {"method": "r²SCAN", "program": "our DFT code", "energy_above_hull_meV_per_atom": 69, "magnetic_order": "antiferromagnetic", "kind_of_order_is_decided_in_this_method": false}, "notes_on_the_results": {"notes": ["The remaining notes are on the crystal's structure and ground state.", "The crystal's relaxation began in space group P-31c with 18 atoms in the primitive cell, and didn't keep that symmetry.", "The magnetic order is undecided, since the states that were compared may fill their orbitals differently.", "Against the structure on which the magnetic orders were first compared, the lowest one's relaxation strains the crystal by up to 2.4% and shifts atoms by up to 0.33 Å.", "Without a U, the gap in r²SCAN of a compound with moments on an open d shell can be several times too narrow."]}, "run_times": {"this_property": ["Our DFT code, r²SCAN single point with density of states (36 atoms, 72 k-points, 396-point k-mesh for the density of states, spin-polarised): 1.8 min on 16 vCPUs (AMD EPYC)."]}}